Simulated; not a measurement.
{"formula": "Ca2CuTeO6", "space_group": "P2_1/c", "property": "magnetic ground state among collinear orders", "method": {"name": "r²SCAN+U (U = 3 eV on Cu)", "program": "dft", "known_error": "It can choose the wrong order, or give one to a crystal that really has none, and on three antiferromagnets of divalent Cu in our tests, r²SCAN with a U made the strongest coupling 1.3 to 1.9 times the measured one. Its competing phases and elements may have used any of our builds. Put on one zero, their energies agreed within 0.13 meV per atom in nine of ten, but about one magnetic run in fifty ended in another state."}, "notes": ["The moments are spins alone, and a site's is that within a sphere whose radius is about 0.4 of its atom's shortest bond.", "A label such as O1 counts that element's sites, in the structure's order.", "The values with spin–orbit coupling rest on a further run, with no atom moved and the spins started along c. All the others leave it out.", "In our tests on ten oxides and oxychlorides of divalent Cu, the gap in r²SCAN with a U missed measured ones by 0.4 eV on average, and was from 1.0 too narrow to 0.4 too wide."], "caution": "Some of these results are doubtful; see the notes after them.", "structure": {"cell": {"a": 5.521, "b": 5.715, "c": 9.267, "beta": 126.46}, "sites": [["Ca", "4e", 0.2587, 0.0579, 0.7498], ["Cu", "2a", 0, 0, 0], ["Te", "2d", 0.5, 0, 0.5], ["O", "4e", 0.1548, 0.0344, 0.2496], ["O", "4e", 0.2599, 0.6818, 0.0457], ["O", "4e", 0.3713, 0.2182, 0.0498]], "relaxed_in": "r²SCAN+U (U = 3 eV on Cu)", "starting_structure": "a calculated one from the Alexandria database"}, "values": {"magnetic_order": "antiferromagnetic", "kind_of_order_is_decided_in_this_method": true, "net_moment_μB_per_formula_unit": 0.0, "site_moments_μB": {"Cu": [0.73, -0.73], "O1": [0.05, -0.05]}, "with_spin_orbit": {"sizes_of_spin_moments_μB": {"Cu": 0.73}}, "without_it_on_the_same_k_points": {"sizes_of_spin_moments_μB": {"Cu": 0.73}}, "list_of_orders": [{"order": "spins opposed in half of the Cu–Cu pairs at 5.45 Å, all at 5.52 Å and none at 5.71 Å", "energy_meV_per_magnetic_atom": -2.7}, {"order": "spins opposed in half of the Cu–Cu pairs at 5.45 Å, all at 5.52 Å and all at 5.71 Å", "energy_meV_per_magnetic_atom": -2.6}, {"order": "the ground state's order (spins opposed in all of the Cu–Cu pairs at 5.45 Å, none at 5.52 Å and none at 5.71 Å)", "energy_meV_per_magnetic_atom": -2.5}, {"order": "spins opposed in half of the Cu–Cu pairs at 5.45 Å, none at 5.52 Å and all at 5.71 Å", "energy_meV_per_magnetic_atom": -2.3}, {"order": "parallel spins", "energy_meV_per_magnetic_atom": 0}]}, "ground_state": {"method": "r²SCAN+U", "program": "dft", "energy_above_hull_meV_per_atom": 20}, "notes_on_the_results": {"notes": ["By their coarse meshes of k-points, the list's energies can be several meV off.", "Spins are opposed in all of the Cu–Cu pairs at 5.45 Å and in none at 5.52 Å. The spins form alternating (001) layers, 3.7 Å apart.", "This is the lowest state found from 11 collinear starts. The list's distances and energies, per Cu, are from rougher runs with fewer k-points, on the structure relaxed from parallel spins. With the full k-points, and relaxed only where that promised a gain, this state lies 2.5 meV per Cu below parallel spins. Relaxing this order promised next to no gain, so its structure is the one to which the parallel start relaxed. The order that is lowest in the list has no final run to set against this one, so the pattern of the opposed spins is in doubt. The list leaves out further states, from −1.6 up.", "The electrons with a U may settle in several states, and this is the lowest that a search found in this cell."]}}